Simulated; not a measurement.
{"formula": "IrCuZn2", "space_group": "P4/mmm", "property": "Mössbauer parameters", "of": {"nucleus": "193Ir"}, "method": {"name": "r²SCAN", "program": "dft", "known_error": "These runs use's own PAW data, which differ from the ground state's."}, "notes": ["Spin–orbit coupling is left out, which can move the gradients at and beside Ir. In our tests it moved some heavy elements' by next to nothing, and Bi's in Bi₂Se₃ by over half."], "values": {"sites": {"Ir": {"isomer_shift_mm_per_s": -1.08, "quadrupole_splitting_mm_per_s": 1.36, "Vzz_1e21_V_per_m2": 8.85, "asymmetry": 0, "Vzz_axis": "along c"}}}, "structure": {"cell": {"a": 3.824, "c": 3.563}, "sites": [["Ir", "1a", 0, 0, 0], ["Cu", "1c", 0.5, 0.5, 0], ["Zn", "2e", 0, 0.5, 0.5]], "relaxed_in": "r²SCAN", "starting_structure": "a calculated one from the Alexandria database"}, "ground_state": {"method": "r²SCAN", "program": "dft", "energy_above_hull_meV_per_atom": 0, "magnetic_order": "none"}, "notes_on_the_results": {"notes": ["The parameters are for atoms at rest. Velocities are for the γ ray of 73 keV. The splitting has the sign of eQVzz, for the ground level's tabulated quadrupole moment Q of +751 mb (Stone, IAEA, INDC(NDS)-0833, 2021).", "By Löwdin's projections in the DFT code, Ir's d orbitals hold 8.61 electrons, and dxy + dx²−y² − (dxz + dyz)/2 − dz² is +0.01, with z along the axis of Vzz. These counts move charge from anions to cations, so they compare only between sites with like neighbours, and to about 0.03 electron. A positive imbalance makes Vzz more positive, but uneven p orbitals, which aren't counted, often outweigh it.", "The isomer shift is against Ir metal, from the density at the nucleus by a straight line that is fitted to the measured shifts of 7 sites. So few sites make the known error itself unsure, and five of them are complex ions, which we calculated in salts of our own choice."]}, "run_times": {"this_property": ["r²SCAN single point with electric field gradients (4 atoms, 18,900 k-points): 41 s on 4 vCPUs (Intel Xeon).", "r²SCAN single point with electric field gradients on a coarser k-mesh as a check (4 atoms, 7,200 k-points): 31 s on 4 vCPUs (Intel Xeon).", "r²SCAN single point (4 atoms, 3,888 k-points): 15 s on 4 vCPUs (AMD EPYC).", "Together these used 5.8 vCPU-minutes."]}}